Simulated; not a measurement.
{"subject": "A step of wet etching: the Ge–O bond of GeCl₃–OGeH₃, attacked in water by H₂O₂, keeping its O–O bond, with 3 further water molecules", "context": "The cluster is a free molecule that stands for one site of GeO₂, with no lattice to hold it. The etchant is met in peroxide baths. Clusters and etchants are crossed systematically, so this needn't be a workable etch, and one step's rate isn't a film's etch rate.", "cluster_smiles": "[Cl][Ge:1]([Cl])([Cl])[O:2][GeH3]", "etchant_smiles": "[OH:3]O", "numbered_atoms": "1 is the centre, 2 leaves it, and 3 or an atom like it attacks. Protons on N, O, S and halogens are free to move, so the names are of the starting forms.", "total_charge": 0, "method": {"search": "A learned potential (OrbMol-v2), with a correction for the solvent that we fitted to DFT, searched at random for the complexes, intermediates and saddles, with protons passing directly or by way of the other molecules. It kept only paths on which the named etchant breaks the named bond, though a water may bind the centre too, and which leave the cluster's other bonds whole. So an attack by another of the molecules, on another bond or on a capping group may be faster. Most of that search ran on a quicker network that we taught to copy the potential, which then refined the lowest. All structures are closed shells, so no path by way of radicals, or of the solid's own electrons and holes, was searched.", "structures_and_vibrations": "B3LYP-D4 in PySCF, in a C-PCM continuum of water with SMD's radii (but at least 2 Å for metals), then converged the lowest candidates, followed each saddle downhill to both its ends by relaxations in short steps, and gave the vibrations, by differences of its forces. Its basis is def2-SVP on H to F, and def2-TZVP on heavier atoms without the main groups' f functions, with diffuse functions on N, chalcogens and halogens. Every structure, vibration and energy here is from DFT or beyond. ", "energies": "Final energies are single points by PySCF, in the def2-TZVPD basis with density fitting, in SMD's continuum of water at 25 °C, with SMD18's radii for Br and I and at least 2 Å for each metal. Elements past Kr have def2's scalar-relativistic core potentials, and there is no other relativity, no spin–orbit coupling and no counterpoise correction. The second continuum is C-PCM, with 1.2 times the van der Waals radii (1.32 Å for H, and at least 2.4 Å for metals) and no surface tensions. The values in a vacuum are on the same structures. There most ions with two or more negative charges don't bind their last electrons, which only the basis holds in. CCSD(T) is a composite estimate of its basis limit in a vacuum, with ωB97M-V's solvation energy added: Hartree–Fock in quadruple zeta, MP2's correlation extrapolated from triple and quadruple zeta (both by PySCF), and Psi4's DLPNO-CCSD(T) less its local MP2 in triple zeta, with its normal cut-offs, but for a tight one on pairs and looser ones on triples. The bases are jun-cc-pV(n+d)Z for H, B to F and Al to Cl, cc-pwCVnZ for the d block, and aug-cc-pwCVnZ less its highest diffuse shell for the heavier p block, with core potentials from Cu on. The d block's outer cores and the heavier p block's d shells are correlated, and other cores are frozen. On 14 small reactions of ours, the local approximation was 0.014 eV (0.6% of their mean size) from canonical CCSD(T) on average, and at most 0.04 eV (3%), and bound every complex a little too weakly.", "charges_and_bond_orders": "Charges, Wiberg's bond orders (both in intrinsic atomic orbitals) and frontier levels are ωB97M-V's in SMD. Atoms are numbered by their lines in that point's own structure, and angles are in degrees.", "free_energies": "A free energy adds to each method's energy the zero-point and thermal terms of a rigid rotor and harmonic oscillator, with Grimme's free-rotor entropy for soft modes, at 1 mol/L. Each state is the lowest arrangement that was found for it, with no symmetry number or entropy of conformers, so values are for one bond. Changes of conformer and of hydrogen bonds, the moves of protons away from an intermediate's centre or within the reactants' and products' complexes, and a metal's uptake of water are all taken to be fast.", "barriers_and_rates": "The barrier is the largest rise in free energy along the path, from the separate reactants, their complex, or any intermediate that is reached before that rise's top. B3LYP-D4, with estimated thermal terms, judges which minima off the path are so reached. But where such a minimum seemed deep enough to raise the barrier, and its way in lay within about 30 kJ/mol of that top, ωB97M-V at 25 °C settles it for all methods. Every method's barrier is along the path that is lowest by ωB97M-V, which needn't be its own lowest. Rates are Eyring's, with no tunnelling or recrossing. The continuum is that of pure water at 25 °C at every temperature, which is a rough stand-in for a hot or concentrated bath, and its own entropy is counted in the energy. Bringing molecules together costs a gas's entropy here, so a barrier from the separate reactants probably grows too fast with temperature, by roughly 15 kJ/mol in 100 K, and these rates give no reliable activation energy."}, "known_errors": "These calculations missed their check against measurements, in every method. On 31 measured rates of molecules in water, ωB97M-V's barriers are 13 kJ/mol (17%) off on average, which is over a hundredfold in rate. It orders 49 of 53 clearly different pairs of molecules' rates rightly, but its differences are about as far off as the measured ones are large. Against 19 etch rates of Si, Ge and their compounds, each taken as one site's barrier, it's 27 kJ/mol (30%) off, and orders only 16 of 21 clear pairs rightly, so it doesn't predict selectivities. Its 22 activation energies are 30 kJ/mol (51%) too low on average. No molecule tested an oxidation, fluoride's attack on Si, or any bond of Si or Ge but Si–O, and nothing tested HfO₂, ZrO₂, a low-k film or any III–V compound but AlN. In our own tests, three new searches in place of the one, with an earlier and less thorough way of following them up, moved 102 barriers by 4 kJ/mol (6%) on average, 13 of them by over 10, and by at most 26. Converging and vibrating the structures again in a triple-zeta basis on every atom moved 21 smaller cases' barriers by 1.2 kJ/mol (1.4%) on average, and by at most 4. The forces leave out the grid's response. Adding it, on a finer grid, moved 34 structures' free energies by 0.3 kJ/mol on average (0.4% of a typical barrier), and by at most 3.", "separate_reactants": {"about": "The zero of every level is the cluster alone at 1 mol/L, and the etchant together with its waters at 1 mol/L, each in the continuum.", "cluster": {"centre": "Ge2", "centre's_charge": 1.26, "centre's_neighbours": [{"atoms": "Ge2–O5", "group": "O(Ge), which leaves", "length_ang": 1.733, "bond_order": 0.86, "charge": -0.91, "hydrogen_bonds_accepted": 0}, {"atoms": "Ge2–Cl1", "group": "Cl", "length_ang": 2.152, "bond_order": 0.88, "charge": -0.29, "hydrogen_bonds_accepted": 0, "angle_from_the_leaving_atom": 108}, {"atoms": "Ge2–Cl3", "group": "Cl", "length_ang": 2.159, "bond_order": 0.86, "charge": -0.3, "hydrogen_bonds_accepted": 0, "angle_from_the_leaving_atom": 112}, {"atoms": "Ge2–Cl4", "group": "Cl", "length_ang": 2.159, "bond_order": 0.86, "charge": -0.3, "hydrogen_bonds_accepted": 0, "angle_from_the_leaving_atom": 112}], "highest_filled_eV": -11.181, "lowest_empty_eV": -0.117}, "etchant_with_its_waters": {"molecules": "H₂O₂ + 3 H₂O", "highest_filled_eV": -10.452}}, "mechanism": "associative: the centre takes a new group, and the bond breaks afterwards", "lowest_path_found": [{"point": "the reactants' complex", "molecules": "Ge₂H₃OCl₃ + H₂O₂ + 3 H₂O", "free_energy_at_25_C_kJ_per_mol": {"ωB97M-V": 31.2, "PBE0-D3(BJ)": 29.8, "r²SCAN-D4": 29.2, "LC-ωPBE-D3(BJ)": 31.0, "ωB97M-V in C-PCM": 33.4}, "energy_without_thermal_terms_by_ωB97M-V_kJ_per_mol": -26.8, "centre": "Ge2", "centre's_charge": 1.25, "centre's_neighbours": [{"atoms": "Ge2–O5", "group": "O(Ge), which leaves", "length_ang": 1.743, "bond_order": 0.82, "charge": -0.89, "hydrogen_bonds_accepted": 1}, {"atoms": "Ge2–Cl1", "group": "Cl", "length_ang": 2.151, "bond_order": 0.88, "charge": -0.29, "hydrogen_bonds_accepted": 0, "angle_from_the_leaving_atom": 111}, {"atoms": "Ge2–Cl3", "group": "Cl", "length_ang": 2.156, "bond_order": 0.87, "charge": -0.29, "hydrogen_bonds_accepted": 0, "angle_from_the_leaving_atom": 112}, {"atoms": "Ge2–Cl4", "group": "Cl", "length_ang": 2.149, "bond_order": 0.89, "charge": -0.28, "hydrogen_bonds_accepted": 0, "angle_from_the_leaving_atom": 108}]}, {"point": "saddle 1", "what": "Between the two ends of its descents, Ge2–O11 forms.", "unstable_mode_per_cm": "83i", "that_mode_mostly_changes": ["Ge2–O11"], "free_energy_at_25_C_kJ_per_mol": {"ωB97M-V": 48.2, "PBE0-D3(BJ)": 50.9, "r²SCAN-D4": 45.9, "LC-ωPBE-D3(BJ)": 53.5, "ωB97M-V in C-PCM": 48.3}, "energy_without_thermal_terms_by_ωB97M-V_kJ_per_mol": -19.0, "centre": "Ge2", "centre's_charge": 1.24, "centre's_neighbours": [{"atoms": "Ge2–O5", "group": "O(Ge), which leaves", "length_ang": 1.754, "bond_order": 0.8, "charge": -0.89, "hydrogen_bonds_accepted": 1}, {"atoms": "Ge2–Cl1", "group": "Cl", "length_ang": 2.158, "bond_order": 0.88, "charge": -0.29, "hydrogen_bonds_accepted": 0, "angle_from_the_leaving_atom": 116}, {"atoms": "Ge2–Cl3", "group": "Cl", "length_ang": 2.217, "bond_order": 0.77, "charge": -0.37, "hydrogen_bonds_accepted": 0, "angle_from_the_leaving_atom": 101}, {"atoms": "Ge2–Cl4", "group": "Cl", "length_ang": 2.168, "bond_order": 0.86, "charge": -0.3, "hydrogen_bonds_accepted": 0, "angle_from_the_leaving_atom": 119}, {"atoms": "Ge2–O11", "group": "OH₂", "length_ang": 2.494, "bond_order": 0.16, "charge": -0.71, "hydrogen_bonds_accepted": 1, "angle_from_the_leaving_atom": 77}]}, {"point": "intermediate 1", "what": "an adduct", "molecules": "Ge₂H₅O₂Cl₃ + H₂O₂ + 2 H₂O", "free_energy_at_25_C_kJ_per_mol": {"ωB97M-V": 31.4, "PBE0-D3(BJ)": 32.8, "r²SCAN-D4": 24.3, "LC-ωPBE-D3(BJ)": 36.8, "ωB97M-V in C-PCM": 31.8}, "energy_without_thermal_terms_by_ωB97M-V_kJ_per_mol": -37.3, "centre": "Ge2", "centre's_charge": 1.27, "centre's_neighbours": [{"atoms": "Ge2–O5", "group": "O(Ge), which leaves", "length_ang": 1.78, "bond_order": 0.75, "charge": -0.89, "hydrogen_bonds_accepted": 1}, {"atoms": "Ge2–Cl1", "group": "Cl", "length_ang": 2.305, "bond_order": 0.66, "charge": -0.44, "hydrogen_bonds_accepted": 0, "angle_from_the_leaving_atom": 95}, {"atoms": "Ge2–Cl3", "group": "Cl", "length_ang": 2.198, "bond_order": 0.81, "charge": -0.34, "hydrogen_bonds_accepted": 0, "angle_from_the_leaving_atom": 119}, {"atoms": "Ge2–Cl4", "group": "Cl", "length_ang": 2.198, "bond_order": 0.82, "charge": -0.34, "hydrogen_bonds_accepted": 0, "angle_from_the_leaving_atom": 120}, {"atoms": "Ge2–O11", "group": "OH₂", "length_ang": 2.014, "bond_order": 0.42, "charge": -0.7, "hydrogen_bonds_accepted": 0, "angle_from_the_leaving_atom": 88}]}, {"point": "saddle 2", "what": "Between the two ends of its descents, H19 moves from O11 to O10.", "unstable_mode_per_cm": "474i", "that_mode_mostly_changes": ["O11–H19", "O10–H19"], "free_energy_at_25_C_kJ_per_mol": {"ωB97M-V": 49.1, "PBE0-D3(BJ)": 44.4, "r²SCAN-D4": 33.5, "LC-ωPBE-D3(BJ)": 50.7, "ωB97M-V in C-PCM": 51.4}, "energy_without_thermal_terms_by_ωB97M-V_kJ_per_mol": -15.7, "centre": "Ge2", "centre's_charge": 1.27, "centre's_neighbours": [{"atoms": "Ge2–O5", "group": "O(Ge), which leaves", "length_ang": 1.781, "bond_order": 0.75, "charge": -0.89, "hydrogen_bonds_accepted": 1}, {"atoms": "Ge2–Cl1", "group": "Cl", "length_ang": 2.207, "bond_order": 0.81, "charge": -0.35, "hydrogen_bonds_accepted": 0, "angle_from_the_leaving_atom": 121}, {"atoms": "Ge2–Cl3", "group": "Cl", "length_ang": 2.322, "bond_order": 0.64, "charge": -0.45, "hydrogen_bonds_accepted": 0, "angle_from_the_leaving_atom": 93}, {"atoms": "Ge2–Cl4", "group": "Cl", "length_ang": 2.21, "bond_order": 0.8, "charge": -0.35, "hydrogen_bonds_accepted": 0, "angle_from_the_leaving_atom": 121}, {"atoms": "Ge2–O11", "group": "OH", "length_ang": 1.971, "bond_order": 0.46, "charge": -0.73, "hydrogen_bonds_accepted": 2, "angle_from_the_leaving_atom": 86}], "other_changing_bonds": [{"atoms": "O10–H19", "length_ang": 1.174, "bond_order": 0.45}, {"atoms": "O11–H19", "length_ang": 1.245, "bond_order": 0.39}]}, {"point": "intermediate 2", "what": "an adduct", "molecules": "Ge₂H₄O₂Cl₃⁻ + H₂O₂ + H₃O⁺ + H₂O", "free_energy_at_25_C_kJ_per_mol": {"ωB97M-V": 40.9, "PBE0-D3(BJ)": 38.2, "r²SCAN-D4": 30.9, "LC-ωPBE-D3(BJ)": 44.0, "ωB97M-V in C-PCM": 48.2}, "energy_without_thermal_terms_by_ωB97M-V_kJ_per_mol": -30.2, "centre": "Ge2", "centre's_charge": 1.33, "centre's_neighbours": [{"atoms": "Ge2–O5", "group": "O(Ge), which leaves", "length_ang": 1.79, "bond_order": 0.72, "charge": -0.89, "hydrogen_bonds_accepted": 1}, {"atoms": "Ge2–Cl1", "group": "Cl", "length_ang": 2.275, "bond_order": 0.68, "charge": -0.45, "hydrogen_bonds_accepted": 0, "angle_from_the_leaving_atom": 93}, {"atoms": "Ge2–Cl3", "group": "Cl", "length_ang": 2.487, "bond_order": 0.46, "charge": -0.54, "hydrogen_bonds_accepted": 1, "angle_from_the_leaving_atom": 89}, {"atoms": "Ge2–Cl4", "group": "Cl", "length_ang": 2.194, "bond_order": 0.83, "charge": -0.33, "hydrogen_bonds_accepted": 0, "angle_from_the_leaving_atom": 118}, {"atoms": "Ge2–O11", "group": "OH", "length_ang": 1.806, "bond_order": 0.73, "charge": -0.8, "hydrogen_bonds_accepted": 1, "angle_from_the_leaving_atom": 120}]}, {"point": "saddle 3", "what": "Between the two ends of its descents, H20 moves from O10 to O5.", "unstable_mode_per_cm": "506i", "that_mode_mostly_changes": ["O5–H20", "O10–H20"], "free_energy_at_25_C_kJ_per_mol": {"ωB97M-V": 47.2, "PBE0-D3(BJ)": 44.8, "r²SCAN-D4": 32.7, "LC-ωPBE-D3(BJ)": 50.0, "ωB97M-V in C-PCM": 55.9}, "energy_without_thermal_terms_by_ωB97M-V_kJ_per_mol": -17.9, "centre": "Ge2", "centre's_charge": 1.27, "centre's_neighbours": [{"atoms": "Ge2–O5", "group": "O(Ge), which leaves", "length_ang": 1.921, "bond_order": 0.52, "charge": -0.83, "hydrogen_bonds_accepted": 2}, {"atoms": "Ge2–Cl1", "group": "Cl", "length_ang": 2.208, "bond_order": 0.79, "charge": -0.34, "hydrogen_bonds_accepted": 0, "angle_from_the_leaving_atom": 90}, {"atoms": "Ge2–Cl3", "group": "Cl", "length_ang": 2.209, "bond_order": 0.8, "charge": -0.35, "hydrogen_bonds_accepted": 0, "angle_from_the_leaving_atom": 91}, {"atoms": "Ge2–Cl4", "group": "Cl", "length_ang": 2.34, "bond_order": 0.63, "charge": -0.48, "hydrogen_bonds_accepted": 0, "angle_from_the_leaving_atom": 176}, {"atoms": "Ge2–O11", "group": "OH", "length_ang": 1.808, "bond_order": 0.72, "charge": -0.81, "hydrogen_bonds_accepted": 1, "angle_from_the_leaving_atom": 86}], "other_changing_bonds": [{"atoms": "O5–H20", "length_ang": 1.254, "bond_order": 0.38}, {"atoms": "O10–H20", "length_ang": 1.171, "bond_order": 0.46}]}, {"point": "intermediate 3", "what": "an adduct", "molecules": "Ge₂H₅O₂Cl₃ + H₂O₂ + 2 H₂O", "free_energy_at_25_C_kJ_per_mol": {"ωB97M-V": 36.8, "PBE0-D3(BJ)": 37.9, "r²SCAN-D4": 32.0, "LC-ωPBE-D3(BJ)": 41.0, "ωB97M-V in C-PCM": 44.6}, "energy_without_thermal_terms_by_ωB97M-V_kJ_per_mol": -35.8, "centre": "Ge2", "centre's_charge": 1.27, "centre's_neighbours": [{"atoms": "Ge2–O5", "group": "OH(Ge), which leaves", "length_ang": 1.977, "bond_order": 0.44, "charge": -0.77, "hydrogen_bonds_accepted": 0}, {"atoms": "Ge2–Cl1", "group": "Cl", "length_ang": 2.19, "bond_order": 0.83, "charge": -0.33, "hydrogen_bonds_accepted": 0, "angle_from_the_leaving_atom": 89}, {"atoms": "Ge2–Cl3", "group": "Cl", "length_ang": 2.192, "bond_order": 0.82, "charge": -0.32, "hydrogen_bonds_accepted": 0, "angle_from_the_leaving_atom": 88}, {"atoms": "Ge2–Cl4", "group": "Cl", "length_ang": 2.302, "bond_order": 0.67, "charge": -0.45, "hydrogen_bonds_accepted": 0, "angle_from_the_leaving_atom": 176}, {"atoms": "Ge2–O11", "group": "OH", "length_ang": 1.81, "bond_order": 0.7, "charge": -0.79, "hydrogen_bonds_accepted": 2, "angle_from_the_leaving_atom": 84}]}, {"point": "saddle 4", "what": "Between the two ends of its descents, Ge2–O7 forms.", "unstable_mode_per_cm": "47i", "that_mode_mostly_changes": ["Ge2–O7"], "free_energy_at_25_C_kJ_per_mol": {"ωB97M-V": 42.5, "PBE0-D3(BJ)": 51.8, "r²SCAN-D4": 41.3, "LC-ωPBE-D3(BJ)": 50.4, "ωB97M-V in C-PCM": 41.5}, "energy_without_thermal_terms_by_ωB97M-V_kJ_per_mol": -26.5, "centre": "Ge2", "centre's_charge": 1.26, "centre's_neighbours": [{"atoms": "Ge2–O5", "group": "OH(Ge), which leaves", "length_ang": 1.953, "bond_order": 0.46, "charge": -0.76, "hydrogen_bonds_accepted": 0}, {"atoms": "Ge2–Cl1", "group": "Cl", "length_ang": 2.222, "bond_order": 0.78, "charge": -0.35, "hydrogen_bonds_accepted": 0, "angle_from_the_leaving_atom": 87}, {"atoms": "Ge2–Cl3", "group": "Cl", "length_ang": 2.295, "bond_order": 0.68, "charge": -0.44, "hydrogen_bonds_accepted": 0, "angle_from_the_leaving_atom": 167}, {"atoms": "Ge2–Cl4", "group": "Cl", "length_ang": 2.199, "bond_order": 0.8, "charge": -0.36, "hydrogen_bonds_accepted": 0, "angle_from_the_leaving_atom": 94}, {"atoms": "Ge2–O7", "group": "OH(O)", "length_ang": 3.01, "bond_order": 0.05, "charge": -0.44, "hydrogen_bonds_accepted": 0, "angle_from_the_leaving_atom": 78}, {"atoms": "Ge2–O11", "group": "OH", "length_ang": 1.815, "bond_order": 0.7, "charge": -0.81, "hydrogen_bonds_accepted": 1, "angle_from_the_leaving_atom": 83}]}, {"point": "intermediate 4", "what": "an adduct", "molecules": "Ge₂H₇O₄Cl₃ + 2 H₂O", "free_energy_at_25_C_kJ_per_mol": {"ωB97M-V": 33.8, "PBE0-D3(BJ)": 44.5, "r²SCAN-D4": 27.7, "LC-ωPBE-D3(BJ)": 43.7, "ωB97M-V in C-PCM": 30.1}, "energy_without_thermal_terms_by_ωB97M-V_kJ_per_mol": -37.1, "centre": "Ge2", "centre's_charge": 1.25, "centre's_neighbours": [{"atoms": "Ge2–O5", "group": "OH(Ge), which leaves", "length_ang": 1.959, "bond_order": 0.45, "charge": -0.76, "hydrogen_bonds_accepted": 0}, {"atoms": "Ge2–Cl1", "group": "Cl", "length_ang": 2.253, "bond_order": 0.72, "charge": -0.42, "hydrogen_bonds_accepted": 0, "angle_from_the_leaving_atom": 93}, {"atoms": "Ge2–Cl3", "group": "Cl", "length_ang": 2.289, "bond_order": 0.68, "charge": -0.44, "hydrogen_bonds_accepted": 0, "angle_from_the_leaving_atom": 171}, {"atoms": "Ge2–Cl4", "group": "Cl", "length_ang": 2.269, "bond_order": 0.71, "charge": -0.4, "hydrogen_bonds_accepted": 0, "angle_from_the_leaving_atom": 88}, {"atoms": "Ge2–O7", "group": "OH(O)", "length_ang": 2.213, "bond_order": 0.28, "charge": -0.37, "hydrogen_bonds_accepted": 0, "angle_from_the_leaving_atom": 84}, {"atoms": "Ge2–O11", "group": "OH", "length_ang": 1.844, "bond_order": 0.63, "charge": -0.83, "hydrogen_bonds_accepted": 1, "angle_from_the_leaving_atom": 83}]}, {"point": "saddle 5", "what": "Between the two ends of its descents, H19 moves from O7 to O10.", "unstable_mode_per_cm": "395i", "that_mode_mostly_changes": ["O10–H19", "O7–H19"], "free_energy_at_25_C_kJ_per_mol": {"ωB97M-V": 51.7, "PBE0-D3(BJ)": 58.0, "r²SCAN-D4": 38.8, "LC-ωPBE-D3(BJ)": 58.6, "ωB97M-V in C-PCM": 51.4}, "energy_without_thermal_terms_by_ωB97M-V_kJ_per_mol": -9.2, "note": "By ωB97M-V, with the thermal terms, it lies under a neighbouring minimum, and so is no barrier from that side.", "centre": "Ge2", "centre's_charge": 1.26, "centre's_neighbours": [{"atoms": "Ge2–O5", "group": "OH(Ge), which leaves", "length_ang": 2.012, "bond_order": 0.4, "charge": -0.75, "hydrogen_bonds_accepted": 0}, {"atoms": "Ge2–Cl1", "group": "Cl", "length_ang": 2.296, "bond_order": 0.67, "charge": -0.45, "hydrogen_bonds_accepted": 0, "angle_from_the_leaving_atom": 175}, {"atoms": "Ge2–Cl3", "group": "Cl", "length_ang": 2.291, "bond_order": 0.68, "charge": -0.43, "hydrogen_bonds_accepted": 0, "angle_from_the_leaving_atom": 88}, {"atoms": "Ge2–Cl4", "group": "Cl", "length_ang": 2.28, "bond_order": 0.69, "charge": -0.43, "hydrogen_bonds_accepted": 0, "angle_from_the_leaving_atom": 89}, {"atoms": "Ge2–O7", "group": "OH(O)", "length_ang": 2.018, "bond_order": 0.41, "charge": -0.41, "hydrogen_bonds_accepted": 0, "angle_from_the_leaving_atom": 81}, {"atoms": "Ge2–O11", "group": "OH", "length_ang": 1.855, "bond_order": 0.62, "charge": -0.85, "hydrogen_bonds_accepted": 1, "angle_from_the_leaving_atom": 85}], "other_changing_bonds": [{"atoms": "O7–H19", "length_ang": 1.203, "bond_order": 0.42}, {"atoms": "O10–H19", "length_ang": 1.209, "bond_order": 0.42}]}, {"point": "intermediate 5", "what": "an adduct", "molecules": "Ge₂H₆O₄Cl₃⁻ + H₃O⁺ + H₂O", "free_energy_at_25_C_kJ_per_mol": {"ωB97M-V": 53.1, "PBE0-D3(BJ)": 59.3, "r²SCAN-D4": 37.7, "LC-ωPBE-D3(BJ)": 62.2, "ωB97M-V in C-PCM": 60.5}, "energy_without_thermal_terms_by_ωB97M-V_kJ_per_mol": -14.8, "centre": "Ge2", "centre's_charge": 1.28, "centre's_neighbours": [{"atoms": "Ge2–O5", "group": "OH(Ge), which leaves", "length_ang": 2.032, "bond_order": 0.38, "charge": -0.75, "hydrogen_bonds_accepted": 0}, {"atoms": "Ge2–Cl1", "group": "Cl", "length_ang": 2.313, "bond_order": 0.65, "charge": -0.46, "hydrogen_bonds_accepted": 0, "angle_from_the_leaving_atom": 178}, {"atoms": "Ge2–Cl3", "group": "Cl", "length_ang": 2.31, "bond_order": 0.66, "charge": -0.46, "hydrogen_bonds_accepted": 0, "angle_from_the_leaving_atom": 89}, {"atoms": "Ge2–Cl4", "group": "Cl", "length_ang": 2.305, "bond_order": 0.65, "charge": -0.43, "hydrogen_bonds_accepted": 0, "angle_from_the_leaving_atom": 85}, {"atoms": "Ge2–O7", "group": "O(O)", "length_ang": 1.92, "bond_order": 0.54, "charge": -0.49, "hydrogen_bonds_accepted": 1, "angle_from_the_leaving_atom": 86}, {"atoms": "Ge2–O11", "group": "OH", "length_ang": 1.89, "bond_order": 0.56, "charge": -0.79, "hydrogen_bonds_accepted": 1, "angle_from_the_leaving_atom": 86}]}, {"point": "saddle 6", "what": "Between the two ends of its descents, H18 moves from O9 to O11.", "unstable_mode_per_cm": "331i", "that_mode_mostly_changes": ["O11–H18", "O9–H18"], "free_energy_at_25_C_kJ_per_mol": {"ωB97M-V": 48.4, "PBE0-D3(BJ)": 54.5, "r²SCAN-D4": 32.7, "LC-ωPBE-D3(BJ)": 57.0, "ωB97M-V in C-PCM": 54.8}, "energy_without_thermal_terms_by_ωB97M-V_kJ_per_mol": -14.9, "note": "By ωB97M-V, with the thermal terms, it lies under a neighbouring minimum, and so is no barrier from that side.", "centre": "Ge2", "centre's_charge": 1.27, "centre's_neighbours": [{"atoms": "Ge2–O5", "group": "OH(Ge), which leaves", "length_ang": 2.029, "bond_order": 0.39, "charge": -0.75, "hydrogen_bonds_accepted": 0}, {"atoms": "Ge2–Cl1", "group": "Cl", "length_ang": 2.307, "bond_order": 0.66, "charge": -0.45, "hydrogen_bonds_accepted": 0, "angle_from_the_leaving_atom": 178}, {"atoms": "Ge2–Cl3", "group": "Cl", "length_ang": 2.305, "bond_order": 0.66, "charge": -0.45, "hydrogen_bonds_accepted": 0, "angle_from_the_leaving_atom": 89}, {"atoms": "Ge2–Cl4", "group": "Cl", "length_ang": 2.299, "bond_order": 0.66, "charge": -0.43, "hydrogen_bonds_accepted": 0, "angle_from_the_leaving_atom": 86}, {"atoms": "Ge2–O7", "group": "O(O)", "length_ang": 1.916, "bond_order": 0.55, "charge": -0.49, "hydrogen_bonds_accepted": 1, "angle_from_the_leaving_atom": 86}, {"atoms": "Ge2–O11", "group": "OH", "length_ang": 1.91, "bond_order": 0.53, "charge": -0.76, "hydrogen_bonds_accepted": 1, "angle_from_the_leaving_atom": 86}], "other_changing_bonds": [{"atoms": "O9–H18", "length_ang": 1.148, "bond_order": 0.48}, {"atoms": "O11–H18", "length_ang": 1.277, "bond_order": 0.36}]}, {"point": "intermediate 6", "what": "an adduct", "molecules": "Ge₂H₇O₄Cl₃ + 2 H₂O", "free_energy_at_25_C_kJ_per_mol": {"ωB97M-V": 30.8, "PBE0-D3(BJ)": 39.7, "r²SCAN-D4": 22.2, "LC-ωPBE-D3(BJ)": 41.2, "ωB97M-V in C-PCM": 33.3}, "energy_without_thermal_terms_by_ωB97M-V_kJ_per_mol": -39.3, "centre": "Ge2", "centre's_charge": 1.26, "centre's_neighbours": [{"atoms": "Ge2–O5", "group": "OH(Ge), which leaves", "length_ang": 2.007, "bond_order": 0.41, "charge": -0.77, "hydrogen_bonds_accepted": 0}, {"atoms": "Ge2–Cl1", "group": "Cl", "length_ang": 2.296, "bond_order": 0.68, "charge": -0.45, "hydrogen_bonds_accepted": 0, "angle_from_the_leaving_atom": 174}, {"atoms": "Ge2–Cl3", "group": "Cl", "length_ang": 2.282, "bond_order": 0.68, "charge": -0.42, "hydrogen_bonds_accepted": 0, "angle_from_the_leaving_atom": 86}, {"atoms": "Ge2–Cl4", "group": "Cl", "length_ang": 2.275, "bond_order": 0.69, "charge": -0.43, "hydrogen_bonds_accepted": 0, "angle_from_the_leaving_atom": 91}, {"atoms": "Ge2–O7", "group": "O(O)", "length_ang": 1.907, "bond_order": 0.58, "charge": -0.52, "hydrogen_bonds_accepted": 0, "angle_from_the_leaving_atom": 87}, {"atoms": "Ge2–O11", "group": "OH₂", "length_ang": 2.011, "bond_order": 0.42, "charge": -0.68, "hydrogen_bonds_accepted": 0, "angle_from_the_leaving_atom": 86}]}, {"point": "saddle 7", "what": "Between the two ends of its descents, Ge2–O5 breaks.", "unstable_mode_per_cm": "42i", "that_mode_mostly_changes": ["Ge2–O5"], "free_energy_at_25_C_kJ_per_mol": {"ωB97M-V": 60.0, "PBE0-D3(BJ)": 58.4, "r²SCAN-D4": 42.7, "LC-ωPBE-D3(BJ)": 66.5, "ωB97M-V in C-PCM": 54.6}, "energy_without_thermal_terms_by_ωB97M-V_kJ_per_mol": -8.3, "centre": "Ge2", "centre's_charge": 1.24, "centre's_neighbours": [{"atoms": "Ge2–O5", "group": "OH(Ge), which leaves", "length_ang": 3.326, "bond_order": 0, "charge": -0.83, "hydrogen_bonds_accepted": 1}, {"atoms": "Ge2–Cl1", "group": "Cl", "length_ang": 2.189, "bond_order": 0.82, "charge": -0.35, "hydrogen_bonds_accepted": 0, "angle_from_the_leaving_atom": 168}, {"atoms": "Ge2–Cl3", "group": "Cl", "length_ang": 2.214, "bond_order": 0.79, "charge": -0.35, "hydrogen_bonds_accepted": 0, "angle_from_the_leaving_atom": 76}, {"atoms": "Ge2–Cl4", "group": "Cl", "length_ang": 2.262, "bond_order": 0.71, "charge": -0.4, "hydrogen_bonds_accepted": 0, "angle_from_the_leaving_atom": 90}, {"atoms": "Ge2–O7", "group": "O(O)", "length_ang": 1.861, "bond_order": 0.67, "charge": -0.49, "hydrogen_bonds_accepted": 0, "angle_from_the_leaving_atom": 70}, {"atoms": "Ge2–O11", "group": "OH₂", "length_ang": 1.995, "bond_order": 0.45, "charge": -0.69, "hydrogen_bonds_accepted": 0, "angle_from_the_leaving_atom": 75}]}, {"point": "the products' complex", "molecules": "GeH₂O₃Cl₃⁻ + GeH₅O⁺ + 2 H₂O", "free_energy_at_25_C_kJ_per_mol": {"ωB97M-V": 39.6, "PBE0-D3(BJ)": 37.4, "r²SCAN-D4": 24.5, "LC-ωPBE-D3(BJ)": 44.4, "ωB97M-V in C-PCM": 41.1}, "energy_without_thermal_terms_by_ωB97M-V_kJ_per_mol": -22.9, "centre": "Ge2", "centre's_charge": 1.28, "centre's_neighbours": [{"atoms": "Ge2–O5", "group": "OH₂(Ge), which leaves", "length_ang": 4.511, "bond_order": 0, "charge": -0.7, "hydrogen_bonds_accepted": 0}, {"atoms": "Ge2–Cl1", "group": "Cl", "length_ang": 2.218, "bond_order": 0.77, "charge": -0.36, "hydrogen_bonds_accepted": 0}, {"atoms": "Ge2–Cl3", "group": "Cl", "length_ang": 2.33, "bond_order": 0.64, "charge": -0.47, "hydrogen_bonds_accepted": 0}, {"atoms": "Ge2–Cl4", "group": "Cl", "length_ang": 2.214, "bond_order": 0.79, "charge": -0.37, "hydrogen_bonds_accepted": 0}, {"atoms": "Ge2–O7", "group": "O(O)", "length_ang": 1.911, "bond_order": 0.54, "charge": -0.5, "hydrogen_bonds_accepted": 1}, {"atoms": "Ge2–O11", "group": "OH", "length_ang": 1.808, "bond_order": 0.71, "charge": -0.81, "hydrogen_bonds_accepted": 1}]}], "barrier": {"at_25_C_kJ_per_mol": {"ωB97M-V": 60.0, "PBE0-D3(BJ)": 59.3, "r²SCAN-D4": 45.9, "LC-ωPBE-D3(BJ)": 66.5, "ωB97M-V in C-PCM": 60.5}, "range_over_the_methods_kJ_per_mol": 20.6, "that_range_as_percent_of_ωB97M-V's_barrier": 34, "by_ωB97M-V_it_runs": "from the separate reactants to saddle 7", "its_parts_by_ωB97M-V_kJ_per_mol": {"energy_in_a_vacuum": -24.4, "the_continuum": 16.1, "zero_point_energy": 6.9, "thermal_enthalpy": -3.7, "minus_T_times_entropy": 65.0}, "the_same_rise_by_the_structures'_B3LYP-D4_kJ_per_mol": 63.7}, "rates": [{"celsius": 25, "barrier_by_ωB97M-V_kJ_per_mol": 60.0, "log10_of_the_rate_per_second_with_1_mol_per_L_of_etchant": {"ωB97M-V": 2.3, "PBE0-D3(BJ)": 2.4, "r²SCAN-D4": 4.8, "LC-ωPBE-D3(BJ)": 1.1, "ωB97M-V in C-PCM": 2.2}, "log10_of_the_dilute_rate_constant_from_the_separate_reactants_by_ωB97M-V_L_per_mol_s": 2.3}, {"celsius": 80, "barrier_by_ωB97M-V_kJ_per_mol": 72.3, "log10_of_the_rate_per_second_with_1_mol_per_L_of_etchant": {"ωB97M-V": 2.2, "PBE0-D3(BJ)": 2.3, "r²SCAN-D4": 4.4, "LC-ωPBE-D3(BJ)": 1.2, "ωB97M-V in C-PCM": 2.2}}], "net_reaction": {"about": "That bond's reaction with the neutral reagent, between separate molecules in the continuum with no explicit water, each at 1 mol/L but for water, which is pure. Against eight measured equilibria, ωB97M-V's net reactions are 28 kJ/mol (109%) too favourable for the four in which HF replaces a borate's OH, and 6 (47%) off on average for the rest.", "smiles": "OO + [Cl][Ge]([Cl])([Cl])[O][GeH3] >> O[O][Ge]([Cl])([Cl])[Cl] + [OH][GeH3]", "free_energy_at_25_C_kJ_per_mol": {"ωB97M-V": 31.3, "PBE0-D3(BJ)": 31.4, "r²SCAN-D4": 25.1, "LC-ωPBE-D3(BJ)": 35.3, "CCSD(T)": 31.8, "ωB97M-V in C-PCM": 28.5}, "energy_without_thermal_terms_by_ωB97M-V_kJ_per_mol": 32.4}, "other_saddles_or_held_points": {"about": "These are the structures' own B3LYP-D4 energies, with no thermal terms, above the reactants' complex. None is on the paths above.", "list": [{"between": ["an adduct", "an adduct"], "is_a_saddle": true, "energy_kJ_per_mol": 13.7, "changing_bonds_ang": ["Ge–O 2.03", "O–H 1.23", "O–H 1.19"]}, {"between": ["intermediate 1", "an adduct"], "is_a_saddle": true, "energy_kJ_per_mol": 17.9, "changing_bonds_ang": ["Ge–O 2.83"]}, {"between": ["an adduct", "an adduct"], "is_a_saddle": true, "energy_kJ_per_mol": 18.0, "changing_bonds_ang": ["O–H 1.19", "O–H 1.22"]}, {"between": ["intermediate 6", "an adduct"], "is_a_saddle": true, "energy_kJ_per_mol": 29.2, "changing_bonds_ang": ["O–H 1.28", "O–H 1.15"]}, {"between": ["the products' complex", "an adduct"], "is_a_saddle": true, "energy_kJ_per_mol": 32.5, "changing_bonds_ang": ["Ge–O 2.65"]}, {"between": ["the reactants' complex", "an adduct"], "is_a_saddle": true, "energy_kJ_per_mol": 34.3, "changing_bonds_ang": ["Ge–O 2.14", "Ge–O 2.45"]}, {"between": ["intermediate 3", "intermediate 1"], "is_a_saddle": true, "energy_kJ_per_mol": 34.7, "changing_bonds_ang": ["O–H 1.32", "O–H 1.12", "O–H 1.10", "O–H 1.35"]}, {"between": ["the products' complex", "intermediate 5"], "is_a_saddle": true, "energy_kJ_per_mol": 38.4, "changing_bonds_ang": ["Ge–O 2.39"]}, {"between": ["the products' complex", "intermediate 4"], "is_a_saddle": true, "energy_kJ_per_mol": 41.7, "changing_bonds_ang": ["Ge–O 2.67", "Ge–O 2.25"]}]}, "starts_in_the_search": 10358, "series": ["Ge–OGeH₃, with OH or Cl on the centre, in which what changes is the number of Cl groups on the centre", "GeCl₃–OGeH₃ with each etchant"], "structures_ang": {"the separate cluster": ["Cl 2.172 -1.576 -2.072", "Ge 1.094 -0.013 -1.060", "Cl 0.075 1.172 -2.548", "Cl 2.530 1.259 -0.071", "O -0.002 -0.765 0.053", "Ge -1.266 -0.111 1.235", "H -1.821 -1.402 1.841", "H -0.504 0.769 2.233", "H -2.279 0.668 0.389"], "the reactants' complex": ["Cl 0.252 0.760 2.623", "Ge -0.560 -1.190 2.217", "Cl 0.030 -2.517 3.810", "Cl -2.704 -1.054 2.190", "O -0.033 -1.781 0.663", "Ge 1.557 -2.604 0.151", "O 1.832 0.998 -0.988", "O 1.238 0.806 -2.290", "O -1.077 -0.336 -1.434", "O -1.978 2.018 -0.310", "O 0.492 3.172 -0.149", "H 2.677 -1.843 0.866", "H 1.528 -2.416 -1.365", "H 1.417 -4.059 0.610", "H 1.390 1.836 -0.671", "H 0.387 0.342 -2.069", "H -1.625 -0.871 -2.028", "H -0.773 -0.943 -0.720", "H -1.747 1.133 -0.679", "H -2.379 1.838 0.553", "H -0.434 2.819 -0.181", "H 0.510 3.893 -0.797"], "saddle 1": ["Cl 0.573 -3.550 -0.901", "Ge -0.791 -1.900 -1.176", "Cl -1.415 -2.243 -3.275", "Cl -2.708 -2.141 -0.193", "O -0.074 -0.303 -1.286", "Ge -0.786 1.218 -2.078", "O 2.537 -0.870 0.730", "O 2.254 0.307 -0.056", "O 1.192 2.237 1.607", "O -1.155 0.878 1.819", "O -0.063 -1.455 1.168", "H -0.134 2.334 -1.260", "H -2.304 1.114 -1.904", "H -0.334 1.177 -3.541", "H 1.633 -1.138 1.048", "H 1.467 0.040 -0.603", "H 1.122 3.053 1.089", "H 1.630 1.590 1.004", "H -0.512 -0.614 1.476", "H -0.350 1.457 1.790", "H -1.491 0.948 2.725", "H -0.291 -2.139 1.817"], "intermediate 1": ["Cl 0.814 -2.249 -3.101", "Ge 1.293 -0.778 -1.393", "Cl 2.116 0.727 -2.767", "Cl 2.654 -2.203 -0.418", "O -0.397 -0.633 -0.853", "Ge -1.953 -0.687 -1.845", "O -1.627 0.831 1.809", "O -1.107 -0.505 1.702", "O 0.047 2.417 0.222", "O 1.527 -0.367 2.550", "O 1.800 0.493 0.084", "H -2.922 0.063 -0.922", "H -2.333 -2.159 -2.035", "H -1.677 0.050 -3.159", "H 0.336 3.191 0.729", "H -0.788 -0.548 0.751", "H 1.171 1.289 0.116", "H -0.616 1.965 0.792", "H -2.548 0.737 1.501", "H 1.884 -1.244 2.757", "H 0.555 -0.493 2.465", "H 1.771 0.101 1.016"], "saddle 2": ["Cl 0.559 -3.572 -0.808", "Ge -0.760 -1.802 -0.762", "Cl -1.570 -2.265 -2.888", "Cl -2.762 -2.065 0.136", "O -0.167 -0.189 -1.229", "Ge -0.885 1.036 -2.400", "O 2.572 -0.564 0.507", "O 2.130 0.638 -0.159", "O 1.030 2.289 1.698", "O -0.857 0.593 2.137", "O -0.028 -1.386 1.020", "H -0.303 2.347 -1.854", "H -2.410 0.955 -2.270", "H -0.372 0.700 -3.804", "H 1.731 -0.926 0.883", "H 1.308 0.342 -0.649", "H 1.540 1.747 1.043", "H 1.618 2.402 2.461", "H -0.482 -0.373 1.586", "H -1.669 0.909 1.705", "H -0.144 1.314 2.004", "H -0.083 -2.129 1.644"], "intermediate 2": ["Cl -0.274 3.058 0.591", "Ge -1.359 1.079 0.299", "Cl -2.433 -1.160 0.167", "Cl -3.347 1.990 0.134", "O -0.477 0.702 -1.212", "Ge -1.145 0.059 -2.813", "O 2.646 0.836 1.547", "O 1.836 0.663 2.719", "O 0.463 -2.592 0.232", "O 1.699 -0.498 -0.514", "O -0.722 0.511 1.890", "H -0.864 -1.447 -2.825", "H -2.634 0.411 -2.850", "H -0.312 0.829 -3.845", "H 2.633 1.800 1.392", "H 0.906 0.617 2.358", "H -1.050 -0.387 2.075", "H 1.273 -1.377 -0.169", "H 0.902 0.045 -0.848", "H 2.073 0.001 0.278", "H 0.651 -2.864 1.145", "H -0.466 -2.275 0.246"], "saddle 3": ["Cl -0.282 -2.703 -1.901", "Ge -1.321 -1.524 -0.350", "Cl -3.206 -0.535 -0.938", "Cl -2.479 -3.413 0.403", "O -0.312 0.034 -0.843", "Ge -0.044 0.668 -2.574", "O 2.080 -1.477 1.027", "O 2.208 -0.171 0.427", "O 1.367 1.746 2.201", "O -0.740 1.846 0.711", "O -0.622 -1.302 1.303", "H 1.341 0.156 -2.979", "H -0.103 2.187 -2.385", "H -1.181 0.114 -3.433", "H 1.129 -1.488 1.310", "H 1.426 -0.118 -0.175", "H 0.056 1.874 1.349", "H 1.793 1.025 1.676", "H -0.755 2.692 0.231", "H -0.541 0.981 -0.052", "H 1.189 1.362 3.074", "H -1.002 -1.954 1.916"], "intermediate 3": ["Cl 0.965 -2.916 -2.008", "Ge -0.643 -2.048 -0.801", "Cl -2.467 -1.452 -1.860", "Cl -1.511 -4.093 -0.202", "O 0.096 -0.253 -1.179", "Ge -0.566 1.323 -1.959", "O 2.278 -0.772 1.337", "O 2.214 0.230 0.304", "O 1.145 2.227 1.629", "O -1.232 0.904 1.793", "O -0.330 -1.619 0.930", "H 0.613 2.271 -1.734", "H -1.824 1.688 -1.173", "H -0.815 0.955 -3.421", "H 1.369 -1.159 1.313", "H 0.941 -0.077 -0.655", "H 1.043 3.015 1.073", "H 1.885 1.047 0.802", "H -0.961 0.012 1.484", "H -1.836 1.226 1.106", "H 0.236 1.834 1.698", "H -0.600 -2.342 1.523"], "saddle 4": ["Cl -1.402 -1.902 1.393", "Ge -0.067 -1.978 -0.381", "Cl 0.854 -3.963 0.310", "Cl -1.300 -2.762 -2.024", "O -0.551 -0.116 -0.713", "Ge 0.192 1.091 -1.952", "O 1.501 -0.554 1.758", "O 2.613 -0.039 0.997", "O -2.334 1.240 0.676", "O 0.022 1.657 2.167", "O 1.525 -1.439 -1.063", "H -0.886 2.178 -1.982", "H 1.518 1.547 -1.350", "H 0.307 0.284 -3.243", "H -1.296 0.292 -0.178", "H 2.396 -0.411 0.107", "H 2.126 -2.196 -1.166", "H -2.715 1.969 0.161", "H 0.940 0.262 1.892", "H -0.825 1.594 1.675", "H 0.467 2.437 1.801", "H -3.084 0.808 1.115"], "intermediate 4": ["Cl 1.760 2.763 -1.408", "Ge 0.818 0.717 -1.478", "Cl 1.278 0.300 -3.681", "Cl 2.626 -0.444 -0.749", "O 0.228 0.825 0.387", "Ge -1.411 1.466 1.047", "O -0.088 -1.301 -1.419", "O -1.442 -1.326 -1.907", "O -0.382 -2.273 0.939", "O 1.308 -0.598 2.359", "O -0.917 1.230 -1.834", "H -1.497 2.909 0.558", "H -1.175 1.334 2.556", "H -2.490 0.527 0.512", "H 2.261 -0.777 2.399", "H -1.624 -0.348 -1.939", "H -0.993 1.635 -2.713", "H -0.135 -3.210 0.967", "H -0.182 -1.674 -0.464", "H 1.063 -0.273 3.241", "H 0.754 0.332 1.079", "H 0.240 -1.814 1.548"], "saddle 5": ["Cl -0.479 -2.568 -2.204", "Ge -0.050 -0.342 -1.842", "Cl -2.093 0.018 -0.870", "Cl -0.716 0.395 -3.894", "O 0.427 1.555 -1.372", "Ge 0.791 2.321 0.311", "O 0.538 -0.637 0.066", "O 1.871 -1.175 0.213", "O -1.974 -0.114 3.073", "O -0.747 -1.934 1.640", "O 1.742 -0.519 -2.288", "H 2.131 1.718 0.719", "H -0.389 1.963 1.213", "H 0.857 3.806 -0.060", "H 0.147 2.197 -2.047", "H 2.210 -1.020 -0.712", "H 1.868 -1.274 -2.884", "H -2.938 -0.151 2.966", "H -0.114 -1.301 0.828", "H -1.234 -1.268 2.224", "H -0.131 -2.418 2.216", "H -1.717 0.747 2.704"], "intermediate 5": ["Cl -0.492 -3.695 -0.211", "Ge 0.444 -1.583 -0.322", "Cl 2.577 -2.362 0.105", "Cl 0.773 -1.676 -2.602", "O 1.198 0.300 -0.455", "Ge 1.543 1.508 -1.850", "O -1.267 -0.793 -0.690", "O -2.310 -1.220 0.208", "O -0.706 0.913 2.313", "O -1.485 1.794 0.080", "O 0.215 -1.231 1.521", "H 0.270 1.547 -2.691", "H 2.771 0.952 -2.568", "H 1.813 2.794 -1.063", "H 1.267 0.713 0.422", "H -2.431 -2.159 -0.035", "H 0.983 -1.532 2.031", "H -0.282 -0.034 1.999", "H -2.427 2.023 0.058", "H -1.051 1.369 1.440", "H -1.412 0.907 -0.362", "H 0.011 1.464 2.674"], "saddle 6": ["Cl -0.480 -3.687 -0.191", "Ge 0.446 -1.579 -0.331", "Cl 2.575 -2.343 0.113", "Cl 0.770 -1.681 -2.606", "O 1.194 0.303 -0.461", "Ge 1.546 1.505 -1.862", "O -1.265 -0.792 -0.683", "O -2.296 -1.207 0.231", "O -0.719 0.869 2.323", "O -1.484 1.818 0.063", "O 0.218 -1.222 1.531", "H 0.276 1.543 -2.706", "H 2.775 0.939 -2.571", "H 1.817 2.793 -1.077", "H 1.240 0.729 0.412", "H -2.455 -2.135 -0.030", "H 1.004 -1.479 2.040", "H -0.258 -0.121 1.968", "H -2.424 2.051 0.025", "H -1.050 1.345 1.476", "H -1.412 0.931 -0.373", "H -0.018 1.420 2.709"], "intermediate 6": ["Cl 3.396 -1.669 1.203", "Ge 1.638 -0.259 0.763", "Cl 2.696 0.709 -1.011", "Cl 2.254 1.320 2.280", "O 0.036 0.825 0.231", "Ge -0.156 2.527 -0.515", "O 0.558 -1.013 2.143", "O -0.299 -2.099 1.724", "O -0.546 -0.835 -2.484", "O -2.237 -0.309 1.064", "O 0.924 -1.652 -0.498", "H -1.543 2.937 -0.010", "H -0.093 2.326 -2.031", "H 0.991 3.353 0.059", "H -0.420 0.113 -2.656", "H -1.148 -1.619 1.547", "H 0.358 -1.301 -1.264", "H -0.294 -1.274 -3.312", "H -2.723 0.150 1.768", "H -2.889 -0.483 0.366", "H -0.828 0.441 0.550", "H 0.324 -2.189 0.080"], "saddle 7": ["Cl 3.487 -1.992 1.633", "Ge 1.996 -0.598 0.843", "Cl 2.860 0.296 -0.990", "Cl 2.435 1.239 2.088", "O -0.569 0.958 -0.592", "Ge -0.439 2.775 -0.538", "O 0.486 -0.730 1.922", "O -0.375 -1.857 1.665", "O -0.072 -0.959 -2.316", "O -2.493 -0.414 0.879", "O 1.184 -1.970 -0.356", "H -0.352 3.198 0.937", "H -1.686 3.361 -1.223", "H 0.846 3.069 -1.318", "H -0.296 -0.125 -1.810", "H -1.211 -1.397 1.367", "H 0.733 -1.590 -1.213", "H 0.471 -0.681 -3.070", "H -2.969 0.009 1.612", "H -3.177 -0.844 0.342", "H -1.300 0.595 -0.046", "H 0.443 -2.344 0.185"], "the products' complex": ["Cl 0.359 -2.566 -0.796", "Ge -0.996 -1.092 -1.750", "Cl 0.110 -1.313 -3.789", "Cl -2.903 -1.842 -2.589", "O 1.269 0.851 1.633", "Ge 2.776 0.156 0.726", "O -1.741 -0.946 0.004", "O -2.802 0.027 0.072", "O -0.207 2.378 0.254", "O -0.477 -0.829 2.370", "O -0.726 0.695 -1.790", "H 2.902 -1.241 1.328", "H 3.883 1.133 1.122", "H 2.393 0.199 -0.752", "H 0.706 1.525 1.079", "H -3.599 -0.533 0.052", "H -0.289 0.962 -2.615", "H 0.250 3.150 -0.115", "H -0.962 -0.950 1.511", "H 0.599 0.135 1.975", "H -0.112 -1.700 2.591", "H -0.429 1.801 -0.522"]}, "run_times": ["search by a learned potential (OrbMol-v2) plus a model of solvation, 2 runs (13 to 22 atoms): 121 to 1,392 s each on 16 vCPUs (AMD EPYC).", "convergence of saddles, with the descents to their ends, by B3LYP-D4 in C-PCM water, in PySCF, 18 runs (22 atoms): 255 to 1,818 s each on 8 vCPUs (AMD EPYC, Intel Xeon).", "relaxation of the lowest candidates by B3LYP-D4 in C-PCM water, in PySCF, 9 runs (22 atoms): 70 to 541 s each on 8 vCPUs (AMD EPYC).", "vibrations by B3LYP-D4 in C-PCM water, in PySCF, 16 runs (9 to 22 atoms): 152 to 1,501 s each on 16 vCPUs (AMD EPYC, Intel Xeon).", "def2-TZVPD single points in PySCF, in four functionals in SMD water, and in ωB97M-V also in C-PCM and a vacuum, 18 runs (22 atoms): 354 to 791 s each on 8 vCPUs (AMD EPYC, Intel Xeon).", "search by a learned potential (OrbMol-v2) plus a model of solvation, 4 runs (4 to 9 atoms): 14 to 203 s each on 4 vCPUs (AMD EPYC).", "relaxation of the lowest candidates by B3LYP-D4 in C-PCM water, in PySCF, 5 runs (4 to 13 atoms): 19 to 278 s each on 4 vCPUs (AMD EPYC).", "vibrations by B3LYP-D4 in C-PCM water, in PySCF, 4 runs (4 to 13 atoms): 13 to 184 s each on 4 vCPUs (AMD EPYC, Intel Xeon).", "def2-TZVPD single points in PySCF, in four functionals in SMD water, and in ωB97M-V also in C-PCM and a vacuum, 5 runs (4 to 13 atoms): 22 to 156 s each on 4 vCPUs (AMD EPYC, Intel Xeon)."]}